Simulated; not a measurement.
{"formula": "Ti5C4O", "space_group": "R-3m", "property": "plasma frequency and Fermi velocity", "method": {"name": "r²SCAN", "program": "The DFT code and BoltzTraP2 26.3.1", "known_error": "In our tests on 28 metals, its plasma frequencies missed the measured ones by 13% in the median and were mostly too high, most of all in the magnets Fe and FeSn, at 1.7 and 2.6 times the measured."}, "notes": ["BoltzTraP2 interpolated the bands from 1633 irreducible k-points. The sums over the Fermi surface are at 300 K, without spin–orbit coupling. The plasma frequency is Drude's, unscreened. All electrons are taken to have one mean free path λ, which isn't calculated. Correlations that make electrons heavier are left out."], "caution": "The crystal's structure or ground state is in some doubt; see the notes after the results.", "values": {"plasma_frequency_eV": 3.76, "rms_fermi_velocity_1e5_m_per_s": 3.52, "resistivity_times_mean_free_path_1e-16_ohm_m2": 13.2, "lowest_plasma_frequency_eV": 3.53, "highest_plasma_frequency_eV": 4.2, "resistivity_times_mean_free_path_along_best_axis_1e-16_ohm_m2": 9.71, "resistivity_times_mean_free_path_along_worst_axis_1e-16_ohm_m2": 16.0}, "structure": {"cell": {"a": 3.058, "c": 37.432}, "sites": [["Ti", "3a", 0, 0, 0], ["Ti", "6c", 0, 0, 0.2031], ["Ti", "6c", 0, 0, 0.3988], ["C", "6c", 0, 0, 0.1011], ["C", "6c", 0, 0, 0.2999], ["O", "3b", 0, 0, 0.5]], "relaxed_in": "r²SCAN", "starting_structure": "a calculated one, made by putting other elements into a structure from the Materials Project or the Crystallography Open Database and relaxing it with the learned potential PET-OMat"}, "ground_state": {"method": "r²SCAN", "program": "dft", "energy_above_hull_meV_per_atom": 38, "magnetic_order": "none"}, "notes_on_the_results": {"notes": ["The plasma frequency is 3.53 eV in the ab plane and 4.20 along c, with a root mean square of 3.76.", "The resistivity times λ is 16.0 × 10⁻¹⁶ Ω m² in the ab plane and 9.71 along c, with a harmonic mean of 13.2.", "The remaining notes are on the crystal's structure and ground state.", "Another structure of this formula, one built by analogy with a form of Hf₅C₄O, in space group C2/m, lies 31 meV per atom below the crystal."]}, "run_times": {"this_property": ["r²SCAN single point with band energies (10 atoms, 578 k-points, bands at 72 k-points): 8 s on 4 vCPUs (AMD EPYC).", "r²SCAN single point with band energies, 6 runs (10 atoms, 578 k-points): from 7 s (bands at 228 k-points) to 23 s (bands at 1,633 k-points) on 16 vCPUs (AMD EPYC), summing to 60 s.", "BoltzTraP2, band interpolation and Boltzmann transport, 4 runs (10 atoms, 5 bands): from 4 s (72 irreducible k-points) to 14 s (1,633 irreducible k-points) on 4 vCPUs (Intel Xeon), summing to 27 s.", "Together these used 18 vCPU-minutes."]}}